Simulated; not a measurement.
{"formula": "MgHg2CdS4", "space_group": "I-42m", "property": "piezoelectric response", "method": {"name": "r²SCAN+rVV10, from the Berry phases and stresses of strained cells, the Born charges and the vibrations at Γ, at 0 K, with the response to a field in r²SCAN", "program": "dft", "known_error": "In our tests of r²SCAN on three crystals like wurtzite, d₃₃ was 2 to 20% from the measured one, and a soft crystal's coefficients, or those whose electrons' and atoms' parts largely cancel, can be much further off."}, "notes": ["The coefficients are the independent ones of one domain, in Voigt's notation, with x along a and y in the plane of a and b. e is for a held strain, and d for a free crystal.", "The values leave out spin–orbit coupling.", "The remaining notes are on the crystal's structure and ground state.", "Without spin–orbit coupling, a narrow gap in r²SCAN+rVV10 of a compound of Sb, Te, Hg or Tl can be too wide as well as too narrow."], "values": {"largest_longitudinal_e_C_per_m2": 0.63, "largest_longitudinal_d_pC_per_N": 13.9, "largest_shear_d_pC_per_N": 26.5, "size_of_hydrostatic_d_pC_per_N": 0.0, "largest_longitudinal_g_mV_m_per_N": 107, "largest_thickness_coupling_k2_percent": 3.6, "largest_shear_thickness_coupling_k2_percent": 11.1, "largest_clamped_film_e31f_C_per_m2": 0.67, "largest_harvesting_figure_GPa": 3.7, "e_C_per_m2": {"e14": 0.6, "e36": 0.45}, "d_pC_per_N": {"d14": 26.5, "d36": 19.0}, "elastic_constants_GPa": {"C11": 74.0, "C12": 57.2, "C13": 56.2, "C33": 70.7, "C44": 22.5, "C66": 23.9}}, "structure": {"cell": {"a": 5.839, "c": 11.551}, "sites": [["Mg", "2a", 0, 0, 0], ["Hg", "4d", 0, 0.5, 0.25], ["Cd", "2b", 0, 0, 0.5], ["S", "8i", 0.2431, 0.2431, 0.12]], "relaxed_in": "r²SCAN+rVV10", "starting_structure": "a calculated one from the Alexandria database"}, "ground_state": {"method": "r²SCAN+rVV10", "program": "dft", "energy_above_hull_meV_per_atom": 42, "magnetic_order": "none"}, "notes_on_the_results": {"notes": ["The longitudinal e is largest in size along (x, y, z) = (0.58, 0.58, 0.58), at +0.63 C/m². Of that, −0.80 comes from the electrons with the atoms held, and +1.43 from the atoms' shifts.", "A plate's most nearly longitudinal thickness vibration has a coupling k² of up to 3.6%, with the plate's normal along (x, y, z) = (0.56, 0.56, 0.60). Along it, the static permittivity with the cell held is 13.1, and the stiffness against stretching is 92 GPa. A shear thickness vibration's k² is up to 11.1%, with the normal along the lattice's [110]. Its motion is along (x, y, z) = (0.00, 0.00, 1.00), with an e of 0.60 C/m² in size and a stiffness at zero field of 22.5 GPa. The static permittivity along that normal is 14.3.", "In a film that its substrate holds in the plane, the transverse coefficient e₃₁,f, which is the charge on its faces for a stretch in the plane, is up to 0.67 C/m² in size, with the film's normal along (x, y, z) = (0.56, 0.56, 0.60). With that normal, e₃₁,f is −0.67 C/m² for a stretch along (x, y, z) = (−0.43, −0.43, 0.80), against −0.60 for one across that. Of the −0.67, +0.80 comes from the electrons with the atoms held, and −1.47 from the atoms' shifts. The harvesting figure e₃₁,f²/ε is up to 3.7 GPa, with the normal along (x, y, z) = (0.56, 0.56, 0.61), where the film's relative permittivity is 13.6.", "In size, the largest longitudinal d is 13.9 pC/N, along (x, y, z) = (0.58, 0.58, 0.58). The largest voltage coefficient g of a plate with electrodes on its faces, which is d over the free crystal's permittivity, both along its normal, is 107 mV m/N, along (x, y, z) = (0.56, 0.56, 0.62). The largest shear coefficient of any cut is 26.5 pC/N in size, with the field along a, and the shear in the plane normal to the field. The crystal isn't polar, so an equal pressure on all sides gives no polarisation."]}, "run_times": {"this_property": ["r²SCAN+rVV10 finite-difference Γ-point phonons with their ground state (8 atoms, 147 k-points): 39 s on 16 vCPUs (AMD EPYC).", "r²SCAN DFPT permittivity and Born charges with their ground state (8 atoms, 147 k-points, 147-point k-mesh for the density and further k-points of its own for the field's response): 43 s on 16 vCPUs (AMD EPYC).", "r²SCAN+rVV10 single point with Berry-phase polarisation, 5 runs (8 atoms, 6×6×6 k-mesh): 36 to 57 s each on 4 vCPUs (AMD EPYC), summing to 3.9 min.", "Together these used 37 vCPU-minutes."]}}